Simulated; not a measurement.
{"formula": "RbIF6", "space_group": "R-3", "property": "band gap", "method": {"name": "HSE06, without phonons or spin–orbit coupling, but for the values that name the coupling", "program": "dft"}, "notes": ["HSE06's band edges were sought on its k-mesh, at points where the ground state's bands lie at or near their edges, and where its own levels pointed to a narrower gap. So a place that symmetry doesn't fix is usually taken from those bands, and is only rough.", "The change that spin–orbit coupling makes to the gap is from HSE06 made self-consistent with it.", "Coordinates of k are in the reciprocal axes of the conventional cell."], "values": {"band_gap_eV": 5.2, "gap_type": "indirect", "valence_top_at": "near k = (0, 0, 0.9)", "conduction_bottom_at": "zone-boundary point k = (0.5, 0, 0.5)", "least_direct_gap_eV": 5.26, "least_direct_gap_at": "zone-boundary point k = (0.5, 0, 0.5)", "band_gap_with_spin_orbit_eV": 4.79, "least_direct_gap_with_spin_orbit_eV": 4.83}, "structure": {"cell": {"a": 7.73, "c": 7.822}, "sites": [["Rb", "3a", 0, 0, 0], ["I", "3b", 0, 0, 0.5], ["F", "18f", 0.0567, 0.2288, 0.6538]], "relaxed_in": "r²SCAN", "starting_structure": "a calculated one, made by putting other elements into a structure from the Materials Project or the Crystallography Open Database and relaxing it with the learned potential PET-OMat"}, "ground_state": {"method": "r²SCAN", "program": "dft", "energy_above_hull_meV_per_atom": 9, "band_gap_eV": 4.32, "band_gap_with_spin_orbit_eV": 3.93, "magnetic_order": "none"}, "notes_on_the_results": {"on_the_method": {"known_error": "In our tests on ten ionic halides to which it gave 4 to 6 eV, HSE06 was 1.1 to 2.6 eV narrower than the measured band gap."}}, "run_times": {"this_property": ["HSE06 single point with band energies, 2 runs (8 atoms, 54 k-points): 8 s (bands at 3 k-points) and 9 s (bands at 2 k-points) on 16 vCPUs (AMD EPYC).", "HSE06+SOC single point with band energies (8 atoms, 54 k-points, bands at 2 k-points): 63 s on 16 vCPUs (AMD EPYC).", "Together these used 21 vCPU-minutes."]}}